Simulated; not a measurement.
{"formula": "SbOF3", "space_group": "P-1", "property": "refractive index and optical absorption", "method": {"name": "r²SCAN+rVV10 by independent particles, moved to HSE06's gap, without excitons, local fields, phonons or spin–orbit coupling", "program": "dft", "known_error": "In our tests on 54 crystals with direct gaps over 1.2 eV, it missed the refractive index measured below the gap by 3% on average, while Abbe numbers were about a quarter too high, and absorption near the edge was often only half the measured."}, "notes": ["Local fields would lower the index and the absorption most for light polarised perpendicular to its layers. In our tests on four layered semiconductors, that index less the one within the layers was 0.2 to 0.6 too high, so a large birefringence may be half the real one, and a small one many times too small or of the wrong sign. If p, d or f levels of Sb form a band edge, spin–orbit coupling mixes them, which can brighten a weak or forbidden transition, though not one that parity forbids, and can shrink the spread between polarisations.", "The remaining notes are on the crystal's structure and ground state.", "The gap of a halide in r²SCAN+rVV10 is typically 25 to 35% too narrow, by our tests."], "caution": "The crystal's structure or ground state is in some doubt; see the notes after the results.", "values": {"refractive_index_at_long_wavelengths": 1.53, "electronic_permittivity": 2.35, "refractive_index_at_589_nm": 1.55, "refractive_index_at_589_nm_by_polarisation": {"at 19° from a": 1.53, "at 29° from b": 1.55, "at 15° from c": 1.57}, "birefringence_at_long_wavelengths": 0.036, "birefringence_at_589_nm": 0.039, "abbe_number": 49, "onset_of_direct_absorption_at_1_per_μm_eV": 5.09, "onset_above_band_gap_eV": 0.19, "onset_of_direct_absorption_at_10_per_μm_eV": 5.78, "direct_absorption_at_589_nm_per_μm": 0, "efficiency_of_an_ideal_solar_cell_0.5_μm_thick_by_direct_absorption_percent": 0.0}, "structure": {"cell": {"a": 5.428, "b": 7.787, "c": 8.277, "alpha": 95.44, "beta": 115.02, "gamma": 100.42}, "sites": [["Sb", "2i", 0.0284, 0.0281, 0.2103], ["Sb", "2i", 0.0877, 0.3159, 0.5736], ["O", "2i", 0.0314, 0.7688, 0.6785], ["O", "2i", 0.1288, 0.8903, 0.3969], ["F", "2i", 0.0641, 0.8587, 0.0159], ["F", "2i", 0.184, 0.4475, 0.8003], ["F", "2i", 0.2336, 0.559, 0.5192], ["F", "2i", 0.3437, 0.1038, 0.9061], ["F", "2i", 0.4011, 0.1293, 0.2699], ["F", "2i", 0.4458, 0.2766, 0.6463]], "relaxed_in": "r²SCAN+rVV10", "starting_structure": "a calculated one from the Alexandria database"}, "ground_state": {"method": "r²SCAN+rVV10", "program": "dft", "energy_above_hull_meV_per_atom": 33, "magnetic_order": "none"}, "notes_on_the_results": {"notes": ["Every transition is moved up by 1.25 eV, which makes the least direct gap 4.95 eV, as in HSE06. The band gap in HSE06 is 4.90 eV, and without phonons nothing is absorbed between the two.", "The transition across r²SCAN+rVV10's least direct gap, at Γ, is weak: its Kane energy 2|p|²/m is 0.36 eV, as a mean over polarisations. That is summed over the 2 transitions within about 0.03 eV of the lowest. The first transition at that point whose mean Kane energy is 1 eV or more lies 0.48 eV higher.", "Some polarisation reaches 1 per μm at 4.99 eV, and at 5.42 eV all of them do, a spread of 0.43 eV. The first polarisation lies at 26° from a and the last at 62° from c, 84° apart.", "Up to 12 eV, the mean ε₂, smoothed, has peaks of 1.0 at 8.5 eV and 2.3 at 11.0 eV.", "The onsets share the error of HSE06's gap. In our tests on crystals other than halides to which it gave 4 to 6 eV, HSE06 missed 14 measured band gaps by 0.4 eV on average, nearly always too narrow, and 28 edges of absorption by as much, either way.", "The remaining notes are on the crystal's structure and ground state.", "The crystal's relaxation moved far from the starting structure.", "Another structure of this formula, one built by analogy with a form of IOF₃, in space group P2_12_12_1, whose strongest bonds, judged by their lengths, form a three-dimensional network, lies 27 meV per atom below the crystal."]}, "run_times": {"this_property": ["HSE06 single point with band energies (20 atoms, 18 k-points, bands at 6 k-points): 19 s on 16 vCPUs (AMD EPYC).", "r²SCAN+rVV10 single point with independent-particle optics, 2 runs (20 atoms, 60 k-points): 23 s (1 k-point for the optics, 37 empty bands) and 3.1 min (64 empty bands) on 16 vCPUs (AMD EPYC).", "Together these used 61 vCPU-minutes."]}}